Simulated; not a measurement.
{"subject": "Diffusion of Os along the Σ5 (310)[001] symmetric tilt boundary of Mo (bcc)", "series": ["Solutes and the host's own atoms diffusing along the Σ5 (310)[001] symmetric tilt boundary of Mo (bcc), in which the moving element changes", "Diffusion of Os along grain boundaries of Mo (bcc), in which the boundary changes", "Diffusion of Os along the Σ5 (310)[001] symmetric tilt boundary of metals, in which the host changes"], "method": "Plane-wave PAW r²SCAN, at a cutoff of 540 eV, with no spin–orbit coupling, zero-point energy, tunnelling or entropy. The periodic cell has 130 sites and one defect, 9.3 Å from its images. Its size is fixed, as are the atoms at its second boundary, 13.2 Å away. The perfect crystal's cell has 128 sites, and meshes that are about as dense. A learned potential proposed the defect's forms and the hops between them, some of several atoms at once, within about 4.5 Å of the boundary. An optimiser of ours then relaxed on r²SCAN's forces the forms that might be lowest, and the forms and saddles of the lowest routes, aiming at 0.03 eV/Å, on 5 k-points and with a Gaussian smearing of 0.25 eV. Those runs had no spin. It passed by those of the host's hops that the potential, corrected by the case's DFT results, put about 0.3 eV or more under their route's top. Hops in which atoms pass from site to site in a ring round the cell were left out. Each relaxed hop was traced from end to end, in steps that move no atom by more than about 1 Å, so a short one may have no points but its ends and its top. No frequencies were calculated. Each energy is a single point on 26 k-points, with a search for lower electronic states, extrapolated from a smearing of 0.15 eV. There the program solves a few k-points and interpolates to the rest, and the search's trials take a coarser mesh. The other methods are such single points on r²SCAN's deciding structures, on 26 k-points, scaled to their own volume of Mo: PBEsol (330 eV, lengths × 0.9932) and RPBE (330 eV, lengths × 1.008). Lengths, charges and moments are r²SCAN's. A route is a chain of hops that carries Os on without end, at least partly along the named direction, and its migration barrier is its highest point over that defect's lowest form. A guest and its vacancy or extra atom travel together, within about half the cell's width, so routes on which they part are left out. Each activation energy counts from the lowest state in its own cell, so where the boundary binds the mover it can have a higher one than the crystal and still carry more. An activation energy adds the cost of forming that defect from the lowest state of Os in the same cell, with the host's atoms taken from or given to the perfect crystal.", "known_errors": "In random cases without a gap, a second search, twice as hard and on another potential, changed the easiest direction's value by 0.03 eV on average (2% of the mean value), and by over 0.1 eV in 4 of 32, and the other direction's by 0.02 eV on average (1% of the mean value), and by over 0.1 eV in 3 of 32. In tests, mostly of metals' grain boundaries, a new search in a cell of about twice the area changed the easiest direction's value by 0.15 eV on average (8% of the mean value), and by over 0.1 eV in 7 of 12, and the other direction's by 0.13 eV on average (6% of the mean value), and by over 0.1 eV in 3 of 11. One ordered boundary or interface at 0 K isn't a real one, which is more disordered and has many routes.", "lab_check": "This sort missed its lab check, of activation energies in metals. Differences between guests in one metal were off by 0.41 eV, or 148% of their measured size. Differences between metals' self-diffusion were off by 0.50 eV, or 54% of their measured size. Most guests' measurements are of the triple product, which includes segregation, and were compared with the route's top over the guest in the perfect crystal. The median of three of our higher-energy boundaries stood for a polycrystal. Each was taken in its easiest direction, though a real polycrystal needs the harder ones too.", "clean_boundary": {"method": "r²SCAN", "crystal": "bcc", "sigma": 5, "disorientation_deg": 36.87, "energy_J_m2": 1.835, "excess_volume_A": 0.24, "work_of_separation_J_m2": 4.91, "roomiest_hole_radius_A": 2.19, "roomiest_hole_radius_in_the_bulk_A": 1.76, "repeat_in_coincidence_cells": 1, "found_by": "A search of 1,734 trials on interatomic potentials, ranked by the learned PET-MAD, varied the grains' slide, the boundary's number of atoms and its repeat, at the crystal's composition. r²SCAN relaxed the lowest candidates, and this is the lowest of those that ended soundly, or the simplest that ties with it."}, "doubts": ["Some of these results are doubtful; see the notes after them."], "in_the_perfect_crystal": [{"defect": "Os on a site", "searched": {"PET-MAD": {"starts": 5, "forms": 1}, "r²SCAN": {"forms": 1}}, "forms": [{"form": "A", "Os": {"neighbours_A": {"Mo": [2.74, 2.74, 2.74, 2.74, 2.74, 2.74, 2.74, 2.74, 3.13, 3.13, 3.13, 3.13, 3.13, 3.13]}, "next_atom_beyond_those_A": 4.45, "Voronoi_volume_A3": 15.7, "from_the_nearest_Mo_site_A": 0.0, "Bader_charge_e": -1.23}, "over_the_lowest_form_eV": {"r²SCAN": 0.0}}], "lowest_form_over_the_lowest_state_of_Os_here_eV": {"r²SCAN": 0.0, "PBEsol": 0.0, "RPBE": 0.0}}, {"defect": "Os in place of Mo, with one Mo vacancy", "searched": {"PET-MAD": {"starts": 25, "forms": 6, "paths": 15}, "r²SCAN": {"forms": 2, "paths": 2}}, "forms": [{"form": "A", "Os": {"neighbours_A": {"Mo": [2.69, 2.71, 2.71, 2.71, 2.73, 2.73, 2.73, 3.12, 3.12, 3.12, 3.13, 3.13, 3.13]}, "next_atom_beyond_those_A": 4.44, "Voronoi_volume_A3": 16.9, "from_the_nearest_Mo_site_A": 0.01, "Bader_charge_e": -1.16}, "emptiest_Mo_site_before_it_was_emptied": {"neighbours_A": {"Mo": [2.73, 2.73, 2.73, 2.73, 2.73, 2.73, 2.73, 2.73, 3.15, 3.15, 3.15, 3.15, 3.15, 3.15]}, "next_atom_beyond_those_A": 4.46, "Voronoi_volume_A3": 15.6}, "nearest_atom_to_that_site_now_A": 2.69, "Os_to_that_A": 2.74, "over_the_lowest_form_eV": {"r²SCAN": 0.0}}, {"form": "B", "Os": {"neighbours_A": {"Mo": [2.69, 2.69, 2.69, 2.69, 2.76, 2.76, 2.77, 2.77, 3.12, 3.13, 3.13, 3.13, 3.19]}, "next_atom_beyond_those_A": 4.39, "Voronoi_volume_A3": 15.9, "from_the_nearest_Mo_site_A": 0.05, "Bader_charge_e": -1.28}, "emptiest_Mo_site_before_it_was_emptied": {"neighbours_A": {"Mo": [2.73, 2.73, 2.73, 2.73, 2.73, 2.73, 2.73, 2.73, 3.15, 3.15, 3.15, 3.15, 3.15, 3.15]}, "next_atom_beyond_those_A": 4.46, "Voronoi_volume_A3": 15.6}, "nearest_atom_to_that_site_now_A": 2.7, "Os_to_that_A": 3.1, "over_the_lowest_form_eV": {"r²SCAN": 0.09}}], "lowest_form_over_the_lowest_state_of_Os_here_eV": {"r²SCAN": 2.7, "PBEsol": 2.64, "RPBE": 2.42}, "main_hops": [{"hop": 1, "between_forms": ["A", "A"], "atoms_that_move_A": [["Os", 2.76]], "Os_at_the_top": {"neighbours_A": {"Mo": [2.65, 2.65, 2.65, 2.65, 2.65, 2.65]}, "next_atom_beyond_those_A": 3.35, "Voronoi_volume_A3": 18.9, "Bader_charge_e": -0.92}, "top_over_its_two_ends_eV": {"r²SCAN": [1.43, 1.43]}, "top_over_the_lowest_form_eV": {"r²SCAN": 1.43}}], "lowest_route_in_any_direction": {"hops_in_a_repeat": 5, "repeat_A": 2.74, "highest_hop": 1, "migration_barrier_eV": {"r²SCAN": 1.43, "PBEsol": 1.27, "RPBE": 1.2}}}, {"defect": "Os as an interstitial, or on a site beside an interstitial Mo atom", "not_calculated": "The learned potential put this defect's forms, and any routes that it found, over 1 eV above another's."}], "at_the_boundary": [{"defect": "Os on a site", "searched": {"PET-MAD": {"starts": 21, "forms": 5}, "r²SCAN": {"forms": 3}}, "forms": [{"form": "A", "Os": {"height_A": 1.26, "neighbours_A": {"Mo": [2.53, 2.62, 2.63, 2.64, 2.68, 2.74]}, "next_atom_beyond_those_A": 3.03, "Voronoi_volume_A3": 16.1, "from_the_nearest_Mo_site_A": 0.09, "Bader_charge_e": -1.13}, "over_the_lowest_form_eV": {"r²SCAN": 0.0}}], "lowest_form_over_the_lowest_state_of_Os_here_eV": {"r²SCAN": 0.0, "PBEsol": 0.0, "RPBE": 0.0}}, {"defect": "Os in place of Mo, with one Mo vacancy", "not_calculated": "The learned potential put this defect's forms, and any routes that it found, over 1 eV above another's."}, {"defect": "Os as an interstitial, or on a site beside an interstitial Mo atom", "searched": {"PET-MAD": {"starts": 155, "forms": 52, "paths": 1114}, "r²SCAN": {"forms": 10, "paths": 10, "further_tops_looked_at": 9}}, "forms": [{"form": "A", "Os": {"height_A": 0.38, "neighbours_A": {"Mo": [2.44, 2.49, 2.61, 2.64, 2.7, 2.77, 2.82, 2.84, 2.91, 3.07]}, "next_atom_beyond_those_A": 3.36, "Voronoi_volume_A3": 15.2, "from_the_nearest_Mo_site_A": 0.87, "Bader_charge_e": -1.14}, "Mo_atom_farthest_off_a_site": {"height_A": 0.0, "neighbours_A": {"Mo": [2.42, 2.5, 2.53, 2.77, 2.78, 2.89, 2.91], "Os": [2.44]}, "next_atom_beyond_those_A": 3.41, "Voronoi_volume_A3": 15.7, "from_the_nearest_Mo_site_A": 1.58}, "Os_to_that_A": 2.44, "host_atoms_well_off_their_sites": 2, "over_the_lowest_form_eV": {"r²SCAN": 0.0}}, {"form": "B", "Os": {"height_A": 0.0, "neighbours_A": {"Mo": [2.4, 2.4, 2.55, 2.55, 2.58, 2.59, 2.63, 2.63, 2.9]}, "next_atom_beyond_those_A": 3.71, "Voronoi_volume_A3": 13.4, "from_the_nearest_Mo_site_A": 1.9, "Bader_charge_e": -1.29}, "over_the_lowest_form_eV": {"r²SCAN": 0.08}}, {"form": "C", "Os": {"height_A": 0.45, "neighbours_A": {"Mo": [2.42, 2.48, 2.56, 2.59, 2.63, 2.68, 2.88, 2.88, 2.88, 3.06]}, "next_atom_beyond_those_A": 3.41, "Voronoi_volume_A3": 14.7, "from_the_nearest_Mo_site_A": 1.39, "Bader_charge_e": -1.21}, "host_atoms_well_off_their_sites": 1, "over_the_lowest_form_eV": {"r²SCAN": 0.28}}, {"form": "D", "Os": {"height_A": 1.28, "neighbours_A": {"Mo": [2.63, 2.64, 2.64, 2.66, 2.69, 2.71, 3.02, 3.07, 3.09, 3.12, 3.2, 3.27, 3.36]}, "next_atom_beyond_those_A": 3.96, "Voronoi_volume_A3": 16.5, "from_the_nearest_Mo_site_A": 0.13, "Bader_charge_e": -1.09}, "Mo_atom_farthest_off_a_site": {"height_A": 0.04, "neighbours_A": {"Mo": [2.43, 2.44, 2.48, 2.51, 2.78, 2.84, 2.87, 2.94]}, "next_atom_beyond_those_A": 3.35, "Voronoi_volume_A3": 15.7, "from_the_nearest_Mo_site_A": 1.63}, "Os_to_that_A": 3.96, "host_atoms_well_off_their_sites": 3, "over_the_lowest_form_eV": {"r²SCAN": 0.3}}, {"form": "E", "Os": {"height_A": 1.19, "neighbours_A": {"Mo": [2.6, 2.64, 2.67, 2.73, 2.84, 2.86, 2.93, 3.08, 3.12, 3.14, 3.14, 3.16, 3.22]}, "next_atom_beyond_those_A": 3.98, "Voronoi_volume_A3": 16.9, "from_the_nearest_Mo_site_A": 0.19, "Bader_charge_e": -1.12}, "Mo_atom_farthest_off_a_site": {"height_A": 0.02, "neighbours_A": {"Mo": [2.41, 2.44, 2.5, 2.5, 2.81, 2.84, 2.84], "Os": [2.86]}, "next_atom_beyond_those_A": 3.34, "Voronoi_volume_A3": 15.5, "from_the_nearest_Mo_site_A": 1.62}, "Os_to_that_A": 2.86, "host_atoms_well_off_their_sites": 3, "over_the_lowest_form_eV": {"r²SCAN": 0.39}}, {"form": "F", "Os": {"height_A": 1.36, "neighbours_A": {"Mo": [2.51, 2.52, 2.54, 2.62, 2.77, 2.79, 2.86, 2.99, 3.02, 3.02, 3.07]}, "next_atom_beyond_those_A": 3.27, "Voronoi_volume_A3": 15.4, "from_the_nearest_Mo_site_A": 0.48, "Bader_charge_e": -1.14}, "Mo_atom_farthest_off_a_site": {"height_A": 0.52, "neighbours_A": {"Mo": [2.42, 2.46, 2.61, 2.62, 2.63, 2.71, 2.85, 2.92, 2.98, 2.98]}, "next_atom_beyond_those_A": 3.44, "Voronoi_volume_A3": 14.9, "from_the_nearest_Mo_site_A": 1.35}, "Os_to_that_A": 4.65, "host_atoms_well_off_their_sites": 2, "over_the_lowest_form_eV": {"r²SCAN": 0.44}}], "lowest_form_over_the_lowest_state_of_Os_here_eV": {"r²SCAN": 1.75, "PBEsol": 1.64, "RPBE": 1.61}, "main_hops": [{"hop": 1, "between_forms": ["E", "C"], "atoms_that_move_A": [["Mo", 2.33], ["Os", 1.31], ["Mo", 0.88]], "Os_at_the_top": {"height_A": 0.68, "neighbours_A": {"Mo": [2.49, 2.55, 2.59, 2.69, 2.77, 2.87, 2.96, 2.97, 2.99, 3.09, 3.18]}, "next_atom_beyond_those_A": 3.53, "Voronoi_volume_A3": 16.2, "Bader_charge_e": -1.1}, "top_over_its_two_ends_eV": {"r²SCAN": [0.23, 0.35]}, "top_over_the_lowest_form_eV": {"r²SCAN": 0.62}}, {"hop": 2, "between_forms": ["F", "one that isn't listed"], "atoms_that_move_A": [["Mo", 1.79], ["Mo", 1.09], ["Os", 0.97]], "Os_at_the_top": {"height_A": 1.37, "neighbours_A": {"Mo": [2.47, 2.48, 2.58, 2.61, 2.72, 2.75, 2.91, 2.93, 3.03, 3.04, 3.06, 3.19]}, "next_atom_beyond_those_A": 4.07, "Voronoi_volume_A3": 15.0, "Bader_charge_e": -1.16}, "top_over_the_lowest_form_eV": {"r²SCAN": 0.7}}, {"hop": 3, "between_forms": ["D", "F"], "atoms_that_move_A": [["Mo", 2.49], ["Mo", 1.24], ["Mo", 0.96]], "Mo_at_the_top": {"height_A": 0.94, "neighbours_A": {"Mo": [2.49, 2.52, 2.52, 2.55, 2.55, 2.63], "Os": [2.7]}, "next_atom_beyond_those_A": 3.1, "Voronoi_volume_A3": 15.3, "Bader_charge_e": -0.05}, "top_over_its_two_ends_eV": {"r²SCAN": [0.48, 0.33]}, "top_over_the_lowest_form_eV": {"r²SCAN": 0.77}}], "lowest_route_along_[001]": {"hops_in_a_repeat": 7, "repeat_A": {"[001]": 1.58, "[1-30]": 4.98}, "highest_hop": 3, "migration_barrier_eV": {"r²SCAN": 0.77, "PBEsol": 0.76, "RPBE": 0.68}}, "lowest_route_along_[1-30]": {"hops_in_a_repeat": 7, "repeat_A": {"[001]": 1.58, "[1-30]": 4.98}, "highest_hop": 3, "migration_barrier_eV": {"r²SCAN": 0.77, "PBEsol": 0.76, "RPBE": 0.68}}}], "result": {"in the perfect crystal": {"carried_in_r²SCAN_by": "Os in place of Mo, with one Mo vacancy", "activation_energy_eV": {"r²SCAN": 4.14, "PBEsol": 3.91, "RPBE": 3.63}}, "along [001]": {"carried_in_r²SCAN_by": "Os as an interstitial, or on a site beside an interstitial Mo atom", "activation_energy_eV": {"r²SCAN": 2.53, "PBEsol": 2.4, "RPBE": 2.29}}, "along [1-30]": {"carried_in_r²SCAN_by": "Os as an interstitial, or on a site beside an interstitial Mo atom", "activation_energy_eV": {"r²SCAN": 2.53, "PBEsol": 2.4, "RPBE": 2.29}}, "segregation_energy_eV_negative_if_bound": {"r²SCAN": -0.56, "PBEsol": -0.55, "RPBE": -0.55}, "easiest_top_over_the_lowest_state_in_the_perfect_crystal_eV": {"r²SCAN": 1.97, "PBEsol": 1.85, "RPBE": 1.74}, "easiest_direction_less_the_perfect_crystal_eV": {"r²SCAN": -1.61, "PBEsol": -1.51, "RPBE": -1.34}, "agreement": "The methods agree on the sign. In r²SCAN, PBEsol and RPBE the activation energy is lower along the boundary. They span 0.27 eV, or 17% of the largest.", "with_the_segregation_energy_counted": {"about": "That difference plus the segregation energy is the change in the activation energy of the flux of Os, while it's dilute and in equilibrium with the perfect crystal. A strongly bound one soon fills its sites, and then gains less.", "easiest_direction_less_the_perfect_crystal_eV": {"r²SCAN": -2.17, "PBEsol": -2.06, "RPBE": -1.89}, "agreement": "The methods agree on the sign. In r²SCAN, PBEsol and RPBE that flux has a lower activation energy along the boundary. They span 0.28 eV, or 13% of the largest."}, "log10_rates": {"about": "The common logarithm of (kT/h) exp(−E/kT), per second, with that activation energy as E. The prefactor is assumed, and entropies and correlation are left out, so it may be off by a few powers of ten.", "at_100_C": {"easiest direction": {"r²SCAN": -21.3, "PBEsol": -19.5, "RPBE": -18.0, "spread": 3.3}, "perfect crystal": {"r²SCAN": -43.0, "PBEsol": -39.9, "RPBE": -36.1, "spread": 6.9}}, "at_400_C": {"easiest direction": {"r²SCAN": -5.8, "PBEsol": -4.8, "RPBE": -4.0, "spread": 1.8}, "perfect crystal": {"r²SCAN": -17.8, "PBEsol": -16.1, "RPBE": -14.0, "spread": 3.8}}}}, "structures": {"of": "Os as an interstitial, or on a site beside an interstitial Mo atom, at the boundary, relaxed in r²SCAN", "cell_A": [[7.8769, 4.9818, 0.0], [-7.8769, 4.9818, 0.0], [0.0, 0.0, 26.3914]], "boundary_at_z_A": 13.2, "symbols": "Mo Mo Mo Mo Mo Mo Mo Mo Mo Mo Mo Mo Mo Mo Mo Mo Mo Mo Mo Mo Mo Mo Mo Mo Mo Mo Mo Mo Mo Mo Mo Mo Mo Mo Mo Mo Mo Mo Mo Mo Mo Mo Mo Mo Mo Mo Mo Mo Mo Mo Mo Mo Mo Mo Mo Mo Mo Mo Mo Mo Mo Mo Mo Mo Mo Mo Mo Mo Mo Mo Mo Mo Mo Mo Mo Mo Mo Mo Mo Mo Mo Mo Mo Mo Mo Mo Mo Mo Mo Mo Mo Mo Mo Mo Mo Mo Mo Mo Mo Mo Mo Mo Mo Mo Mo Mo Mo Mo Mo Mo Mo Mo Mo Mo Mo Mo Mo Mo Mo Mo Mo Mo Mo Mo Mo Mo Mo Mo Mo Mo Os", "lowest_form_A": [[-3.15, 9.43, 0.0], [-3.57, 6.48, 1.19], [-2.73, 6.48, 25.2], [0.0, 9.43, 0.0], [-0.42, 6.48, 1.19], [0.42, 6.48, 25.2], [1.58, 4.44, 0.0], [1.15, 1.5, 1.19], [2.0, 1.5, 25.2], [3.15, 9.43, 0.0], [2.73, 6.48, 1.19], [3.57, 6.48, 25.2], [6.3, 9.43, 0.0], [5.88, 6.48, 1.19], [6.72, 6.48, 25.2], [-1.92, 8.48, 2.1], [-1.96, 5.47, 3.09], [-3.55, 7.48, 4.09], [-1.99, 9.47, 5.07], [-2.01, 6.48, 6.05], [-3.61, 8.48, 7.06], [-3.63, 5.47, 8.01], [-2.05, 7.49, 9.0], [-0.5, 9.46, 10.06], [-3.74, 6.47, 10.81], [-2.11, 8.39, 12.0], [-0.7, 5.8, 13.51], [-1.12, 8.47, 14.43], [-2.55, 6.45, 15.58], [-2.68, 9.47, 16.36], [-1.07, 7.48, 17.41], [-2.67, 5.46, 18.39], [-2.7, 8.47, 19.34], [-1.14, 6.47, 20.34], [-1.16, 9.46, 21.32], [-2.75, 7.47, 22.3], [-4.34, 5.46, 23.3], [-1.23, 8.48, 24.29], [1.23, 8.48, 2.1], [1.19, 5.47, 3.09], [-0.4, 7.48, 4.1], [1.16, 9.47, 5.07], [1.14, 6.48, 6.06], [-0.46, 8.47, 7.07], [-0.47, 5.48, 8.05], [1.09, 7.47, 9.04], [2.59, 9.44, 10.03], [-0.52, 6.41, 11.0], [0.95, 8.36, 12.07], [1.87, 5.57, 13.3], [2.19, 8.52, 14.41], [0.6, 6.53, 15.52], [0.5, 9.49, 16.34], [2.09, 7.47, 17.37], [0.49, 5.46, 18.37], [0.47, 8.48, 19.34], [2.02, 6.46, 20.34], [1.99, 9.46, 21.32], [0.4, 7.48, 22.3], [-1.19, 5.47, 23.3], [1.92, 8.48, 24.29], [2.8, 3.5, 2.1], [2.77, 0.49, 3.09], [1.17, 2.5, 4.09], [2.74, 4.49, 5.07], [2.71, 1.5, 6.05], [1.11, 3.5, 7.06], [1.09, 0.5, 8.04], [2.64, 2.51, 8.99], [4.26, 4.5, 10.04], [1.0, 1.56, 10.93], [2.68, 3.5, 11.96], [4.78, 0.97, 13.19], [3.7, 3.4, 14.38], [2.1, 1.4, 15.33], [2.09, 4.45, 16.33], [3.63, 2.48, 17.38], [2.05, 0.49, 18.33], [2.04, 3.48, 19.32], [3.59, 1.48, 20.34], [3.57, 4.48, 21.32], [1.98, 2.49, 22.3], [0.38, 0.48, 23.3], [3.5, 3.49, 24.29], [4.38, 8.48, 2.1], [4.34, 5.47, 3.1], [2.75, 7.48, 4.1], [4.31, 9.46, 5.06], [4.29, 6.48, 6.07], [2.69, 8.47, 7.07], [2.68, 5.48, 8.06], [4.23, 7.48, 9.06], [5.75, 9.46, 10.06], [2.71, 6.47, 11.03], [4.01, 8.5, 12.08], [4.72, 5.52, 13.2], [5.43, 8.49, 14.34], [3.66, 6.48, 15.36], [3.71, 9.45, 16.34], [5.23, 7.47, 17.34], [3.63, 5.48, 18.34], [3.62, 8.47, 19.33], [5.16, 6.47, 20.33], [5.15, 9.45, 21.33], [3.55, 7.48, 22.3], [1.96, 5.46, 23.3], [5.07, 8.47, 24.3], [7.53, 8.48, 2.1], [7.49, 5.47, 3.09], [5.9, 7.48, 4.1], [7.46, 9.47, 5.07], [7.44, 6.48, 6.06], [5.84, 8.48, 7.07], [5.83, 5.49, 8.05], [7.36, 7.49, 9.02], [8.95, 9.49, 10.06], [5.82, 6.48, 11.04], [7.24, 8.55, 12.0], [7.65, 5.53, 13.12], [8.53, 8.35, 14.32], [6.75, 6.45, 15.35], [6.87, 9.43, 16.36], [8.37, 7.45, 17.34], [6.78, 5.48, 18.33], [6.77, 8.46, 19.33], [8.32, 6.47, 20.33], [8.3, 9.46, 21.32], [6.7, 7.47, 22.3], [5.11, 5.47, 23.3], [8.22, 8.47, 24.3], [2.39, 0.73, 12.82]], "top_of_the_easiest_route_A": [[-3.15, 9.43, 0.0], [-3.57, 6.48, 1.19], [-2.73, 6.48, 25.2], [0.0, 9.43, 0.0], [-0.42, 6.48, 1.19], [0.42, 6.48, 25.2], [1.58, 4.44, 0.0], [1.15, 1.5, 1.19], [2.0, 1.5, 25.2], [3.15, 9.43, 0.0], [2.73, 6.48, 1.19], [3.57, 6.48, 25.2], [6.3, 9.43, 0.0], [5.88, 6.48, 1.19], [6.72, 6.48, 25.2], [-1.9, 8.48, 2.1], [-1.92, 5.46, 3.08], [-3.5, 7.47, 4.09], [-1.92, 9.46, 5.08], [-1.93, 6.46, 6.04], [-3.51, 8.46, 7.05], [-3.53, 5.47, 8.02], [-1.94, 7.46, 9.0], [-0.4, 9.45, 10.09], [-3.59, 6.54, 10.88], [-2.04, 8.35, 12.03], [-0.86, 5.87, 13.53], [-1.18, 8.55, 14.47], [-2.78, 6.48, 15.29], [-2.8, 9.5, 16.37], [-1.23, 7.5, 17.38], [-2.79, 5.51, 18.33], [-2.8, 8.49, 19.33], [-1.23, 6.49, 20.34], [-1.23, 9.48, 21.32], [-2.81, 7.49, 22.3], [-4.38, 5.48, 23.3], [-1.25, 8.48, 24.3], [1.25, 8.47, 2.1], [1.23, 5.46, 3.09], [-0.34, 7.47, 4.09], [1.23, 9.45, 5.08], [1.23, 6.46, 6.05], [-0.36, 8.46, 7.07], [-0.35, 5.46, 8.0], [1.19, 7.46, 9.03], [2.81, 9.4, 10.13], [-0.4, 6.35, 10.98], [0.91, 8.37, 12.08], [1.79, 5.6, 13.29], [1.9, 8.54, 14.49], [0.43, 6.54, 15.51], [0.35, 9.53, 16.4], [1.95, 7.5, 17.39], [0.36, 5.5, 18.37], [0.35, 8.49, 19.35], [1.93, 6.49, 20.34], [1.92, 9.48, 21.32], [0.34, 7.49, 22.3], [-1.23, 5.48, 23.3], [1.9, 8.48, 24.3], [2.83, 3.49, 2.09], [2.8, 0.48, 3.09], [1.23, 2.48, 4.09], [2.81, 4.47, 5.06], [2.8, 1.47, 6.06], [1.22, 3.46, 7.04], [1.22, 0.46, 8.08], [2.77, 2.46, 9.01], [4.38, 4.48, 10.04], [1.22, 1.43, 11.04], [2.71, 3.49, 11.99], [5.2, -0.3, 12.26], [3.56, 3.44, 14.41], [1.9, 1.52, 15.37], [1.96, 4.5, 16.36], [3.52, 2.5, 17.35], [1.94, 0.53, 18.35], [1.94, 3.51, 19.33], [3.5, 1.51, 20.33], [3.5, 4.49, 21.32], [1.92, 2.51, 22.3], [0.35, 0.49, 23.3], [3.47, 3.5, 24.3], [4.4, 8.47, 2.1], [4.38, 5.46, 3.1], [2.81, 7.47, 4.1], [4.38, 9.45, 5.07], [4.38, 6.46, 6.08], [2.8, 8.45, 7.08], [2.81, 5.46, 8.01], [4.36, 7.46, 9.08], [5.98, 9.43, 9.84], [2.69, 6.31, 10.89], [3.59, 7.76, 12.61], [4.79, 5.44, 13.25], [5.2, 8.44, 14.5], [3.51, 6.48, 15.4], [3.52, 9.5, 16.34], [5.09, 7.49, 17.37], [3.52, 5.5, 18.36], [3.51, 8.5, 19.33], [5.08, 6.49, 20.34], [5.08, 9.48, 21.32], [3.5, 7.49, 22.3], [1.92, 5.48, 23.3], [5.05, 8.48, 24.3], [7.55, 8.47, 2.09], [7.53, 5.46, 3.09], [5.96, 7.47, 4.09], [7.53, 9.45, 5.06], [7.52, 6.45, 6.06], [5.94, 8.44, 7.03], [5.95, 5.48, 8.08], [7.53, 7.42, 9.04], [9.08, 9.4, 9.98], [5.95, 6.54, 11.15], [2.9, 0.62, 13.12], [7.82, 5.62, 13.18], [8.33, 8.46, 14.36], [6.64, 6.5, 15.39], [6.7, 9.51, 16.35], [8.24, 7.51, 17.37], [6.66, 5.5, 18.35], [6.66, 8.5, 19.33], [8.23, 6.49, 20.33], [8.22, 9.47, 21.33], [6.65, 7.49, 22.3], [5.07, 5.48, 23.3], [8.2, 8.48, 24.3], [7.62, 8.49, 11.92]]}, "notes_on_the_results": {"doubts": ["For Os as an interstitial, or on a site beside an interstitial Mo atom, at the boundary: in its lowest form the two sides have sheared by 0.4 Å, which one defect couldn't do to a wide boundary, so its energy depends on the cell's coverage."]}, "run_times": ["search for forms and paths on the learned potential PET-MAD, 19 runs (127 to 131 atoms): 1 to 1,403 s each on 8 vCPUs (AMD EPYC 9755).", "search for forms and paths on the learned potential PET-MAD, 2 runs (129 to 131 atoms): 1,304 to 5,057 s each on 16 vCPUs (AMD EPYC 9755, Intel Xeon 6975P-C).", "force constants on the learned potential PET-MAD, from which DFT's optimiser starts, 10 runs (130 to 131 atoms): 31 to 236 s each on 8 vCPUs (AMD EPYC 9755).", "r²SCAN relaxations of forms, paths and saddles in the DFT code, 15 runs (130 to 131 atoms): 13 to 177 s each on one H100.", "r²SCAN single point, with a search for lower electronic states, in the DFT code, 15 runs (127 to 131 atoms): 33 to 72 s each on one H100.", "PBEsol stresses of the perfect crystal, for its lattice, in the DFT code (1 atoms): 5 s on 16 vCPUs (AMD EPYC).", "PBEsol single point, with a search for lower electronic states, in the DFT code, 6 runs (127 to 131 atoms): 21 to 33 s each on one H100.", "RPBE stresses of the perfect crystal, for its lattice, in the DFT code (1 atoms): 4 s on 16 vCPUs (AMD EPYC).", "RPBE single point, with a search for lower electronic states, in the DFT code, 6 runs (127 to 131 atoms): 16 to 26 s each on one H100.", "r²SCAN single point, with a search for lower electronic states, in the DFT code (130 atoms): 44 s on one H200.", "PBEsol single point, with a search for lower electronic states, in the DFT code, 2 runs (128 to 130 atoms): 200 to 306 s each on 16 vCPUs (AMD EPYC).", "RPBE single point, with a search for lower electronic states, in the DFT code, 2 runs (128 to 130 atoms): 136 to 324 s each on 16 vCPUs (AMD EPYC).", "r²SCAN relaxations of forms, paths and saddles in the DFT code, 5 runs (127 to 128 atoms): 540 to 1,206 s each on 8 vCPUs (AMD EPYC 9755)."]}